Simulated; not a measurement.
{"formula": "CoPd3", "space_group": "Pmm2", "property": "magnetic ground state among collinear orders", "method": {"name": "r²SCAN", "program": "dft", "known_error": "On metals of V to Ni other than oxides and halides in our tests, it told rightly whether a magnet has a net moment or is an antiferromagnet in 82 of 96, made strong magnets' net moments 14% too large on average, and gave moments to 13 of 22 that have no magnetic order. Its competing phases and elements may have used any of our builds. Put on one zero, their energies agreed within 0.13 meV per atom in nine of ten, but about one magnetic run in fifty ended in another state."}, "notes": ["The moments are spins alone, and a site's is that within a sphere whose radius is about 0.4 of its atom's shortest bond.", "A label such as Pd1 counts that element's sites, in the structure's order.", "Moments that are too large can reverse the polarisation's sign, as they do in iron.", "r²SCAN puts the magnetic metals Cr, Fe and Co too low in energy beside many of their compounds, so one that has been made can seem unstable, most of all where that element is among its competing phases.", "In our tests r²SCAN made most magnetic metals' net moments too large, a few by over half. A weak moment can be several times too large, and even a large one may not be real."], "caution": "Some of these results are doubtful; see the notes after them.", "values": {"magnetic_order": "ferromagnetic", "kind_of_order_is_decided_in_this_method": true, "net_moment_μB_per_formula_unit": 3.04, "magnetisation_T": 0.62, "site_moments_μB": {"Co": 2.33, "Pd1": 0.25, "Pd2": 0.3, "Pd3": 0.29}, "spin_polarisation_at_fermi_level_percent": -73, "list_of_orders": [{"order": "parallel spins", "energy_meV_per_magnetic_atom": 0}, {"order": "spins opposed in none of the Co–Co pairs at 2.74 Å, none at 4.42 Å and half at 4.72 Å", "energy_meV_per_magnetic_atom": 12.3}, {"order": "spins opposed in none of the Co–Co pairs at 2.74 Å, none at 4.42 Å and all at 4.72 Å", "energy_meV_per_magnetic_atom": 25}, {"order": "spins opposed in none of the Co–Co pairs at 2.74 Å, all at 4.42 Å and all at 4.72 Å", "energy_meV_per_magnetic_atom": 49}, {"order": "spins opposed in all of the Co–Co pairs at 2.74 Å, all at 4.42 Å and none at 4.72 Å", "energy_meV_per_magnetic_atom": 76}]}, "measured": ["Measured on Pd3Co (phase not stated): ordered moment 2 μB (for Co, neutron diffraction).", "Measured on CoPd3 (alloy, Fm-3m): saturation moment per atom 0.85 μB (magnetic induction).", "Measured on Pd3Co (phase not stated): saturation moment per atom 0.85 μB (extrapolated to 0 K and infinite field, magnetic induction)."], "structure": {"cell": {"a": 2.736, "b": 4.425, "c": 4.719}, "sites": [["Co", "1a", 0, 0, 0], ["Pd", "1b", 0, 0.5, 0.3193], ["Pd", "1c", 0.5, 0, 0.4951], ["Pd", "1d", 0.5, 0.5, 0.8282]], "relaxed_in": "r²SCAN", "starting_structure": "a calculated one from the Alexandria database"}, "ground_state": {"method": "r²SCAN", "program": "dft", "energy_above_hull_meV_per_atom": 61}, "notes_on_the_results": {"notes": ["By their coarse meshes of k-points, the list's energies can be several meV off.", "The polarisation is averaged over about 0.1 eV, and is negative since it favours the minority spin.", "Another structure of this formula, one from Alexandria in space group P4/mmm, lies 57 meV per atom below the crystal.", "This is the lowest state found from 12 collinear starts. The list's distances and energies, per Co, are from rougher runs with fewer k-points, on the structure relaxed from parallel spins. With the two compared states relaxed and with the full k-points, the best other state of short period (spins opposed in none of the pairs at 2.74 Å, none at 4.42 Å and all at 4.72 Å) lies 21 meV per Co higher. An order that turns over less often, as with two layers up and two down, or unevenly, as with one spin in four, lies closer to parallel spins, at +9.5 meV per Co with the full k-points, but isn't counted as the best other state. The list leaves out further states, from +58 up."]}}